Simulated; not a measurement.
{"what": "the Si 2p and O 1s XPS lines at a defect", "defect": "a vacancy of O", "place": "2.7 Å into the amorphous SiO₂ from interface 1, squeezed Si(001) under SiO₂", "stack": "SiO₂ on squeezed Si(001)", "series": ["XPS lines: the vacancy at site 204 in a stack of SiO₂ on Si(001) (model 3), and in stacks of the same bonding, by the stack's biaxial strain"], "model": "The clean cell has 208 atoms and is 10.7 × 10.7 Å in the plane. It repeats 18 Å of Si and 12 Å of amorphous SiO₂, with no vacuum. In the plane the Si is squeezed by 1.5% from r²SCAN's lattice constant (a = 5.444 Å), and the oxide with it. The film is one small, fully bonded network of about 2.2 g/cm³, which stands in for the glass. The channel's atoms with one, two and three bonds to O number 2, 5 and 2 at interface 1, and 2, 5 and 0 at interface 2. The cell has the bonds of a model of SiO₂ on Si(001). That is one of 48 networks that were annealed by switching bonds under a model of springs, with six H atoms on chosen sorts of site. The learned potential PET-MAD relaxed the lowest, and r²SCAN chose among eight for a low energy, a clean gap, a small field in the channel and a usual density. The cell was aged until 47 anneals and pushes with PET-MAD proposed nothing that r²SCAN put 0.01 eV lower. r²SCAN then relaxed its atoms and its period. A real interface has many local structures, and this is only one. The disorder of so small a cell leaves a built-in field of about 0.5 V/nm in the film, in HSE06, which shifts its levels with depth.", "method": "XPS binding energies by ΔSCF in VASP 6.6.1, with plane waves to 420 eV and PAW potentials, in the screened hybrid HSE06, the meta-GGA r²SCAN and the GGA PBEsol, each self-consistent. A binding energy is the total energy with one core electron taken from one atom, less the ground state's, with the atoms held. The valence electrons relax about the hole. The hole is spherical and has no spin, and the other core electrons are frozen, so there are no multiplets, spin–orbit splittings, satellites or widths. The structures were relaxed beforehand in our DFT code's HSE06. The runs have the one k-point (¼, ¼, ¼). The electron leaves the cell, and the hole's periodic images are removed by this study's own solution of Komsa and Pasquarello's model, with the layers' calculated optical permittivities. That leaves a lone hole at its nearest interface, with the thick layer on each side going on for ever, and with any layer of under 8.5 Å between them as it is. No layer has free carriers. The defect has the lowest form that a search found near its site, from starts that were built by rule or proposed by learned potentials. It's named as it was built, and its bonds show what it became. Only a few of the added and near atoms have a hole. Most near ones were picked for a bond to an added atom or for the largest change of their potential in our DFT code, so they aren't typical. Each charge has the spin that a search for lower electronic states found in our DFT code, and keeps it with the hole. Of the charges that stayed at the defect, those given are up to three that HSE06 has lowest as the Fermi level crosses the gap of Si, with the one at its top, and the neutral one of a bare O vacancy. None under −4 was tried, and those over +4 only for some impurities and added protons. The defect's own images are removed by that model too, with static permittivities, and its cell is lined up with the clean stack at the far atoms. The PAW files are H, O and Si_GW. VASP's warning from BRMIX comes once, as a charged cell's run starts from neutral atoms' densities, and is harmless there. Where mixing didn't settle, a run went on by direct minimisation, and any error from FEXCP is that first try's.", "known_errors": "Against measurements, this study's HSE06 values (r²SCAN's at metals) were off on average by 0.32 eV (28.4%) in 55 shifts of atoms at interfaces or defects (with the right sign in 50 of the 51 of 0.3 eV or more), 0.33 eV (12.1%) in 16 shifts between layers (with the right sign in 16 of the 16 of 0.3 eV or more) and 0.42 eV (42% of a typical shift of 1 eV) in 38 lines counted from another element's or from a metal's Fermi level. Our marks are 25% with nine right signs in ten for each of the first two groups, and 0.5 eV for the third. By those, the first misses. Without GeO₂'s values, whose miss led us to change Ge's PAW file, the first group was 0.29 eV (26.6%) off, and the first misses. 49 more measured values have no calculated one. A measured peak's assignment to a bonding is itself often inferred, and some were measured on another shell, as Ga's and Ge's 3d. Of the shifts in the first two groups, Si's 36 were 0.20 eV (10.8%) off; O's 12 were 0.50 eV (32.1%) off. As a test of the frozen core, HSE06's shifts between gas molecules were set against all-electron ΔSCF in PySCF: Si 2p was, on average over 5 shifts, 0.26 eV (12%) too large; O 1s was, on average over 15 shifts, 0.02 eV (1%) off. In r²SCAN, a cell of twice the area moved six shifts in three clean stacks by up to 0.04 eV (4% of a shift of 1 eV), and a 4 × 4 mesh of k-points by up to 0.01. A shift between two layers includes this model's interface dipole. Its error can only be judged from the band offsets, which have the functional's own error too. Over this study's defects the size checks average 0.02, 0.03 and 0.07 eV at charges 0, ±1 and ±2 (about 9, 3 and 6% of the initial-state changes), though far-reaching forms have none. At ±3 and ±4, where few have one, the correction for the defect's images averages 0.4 eV (25%). No higher charge has one, so those are the least sure. ", "conventions": "A shift is positive where the binding energy is higher, and counts from a layer's mean line in the clean stack: Si 2p from that of the Si and O 1s from that of the amorphous SiO₂. A mean line is that of the layer's regular inner atoms, with their mean initial state and the mean screening of up to three of them. A shift's initial-state part is that of the core's Kohn–Sham level in the ground state, and its final-state part is the rest, which comes from how the hole is screened. Each binding energy is calculated as a difference from the same line in a gas, and put on an absolute scale by the measured Si 2p at 107.3 eV in SiH₄ (as given in Ozaki, arXiv:1607.05544, 2016) and O 1s at 539.9 eV in H₂O (as given in Huang, J. Chem. Theory Comput., 20, 7990, 2024). A shift uses no measured value. The valence edge of Si is its bulk's, at the layer's middle in the clean stack, in each functional's own bands, and a crystal's includes spin–orbit coupling. Its distance from this cell's last filled level is our DFT code's, with r²SCAN's for PBEsol. A measurement from the Fermi level is higher by that level's height over the edge. An IAO charge is an atom's charge in our DFT code's intrinsic atomic orbitals, in HSE06, without the hole. Atoms keep their numbers in the clean stack. A depth counts from the plane that divides two layers, which an interface's own atoms can lie on either side of. Both interfaces are squeezed Si(001) under SiO₂. Added atoms follow the last. A change is an atom's binding energy with the defect, less its own in the clean stack. Places in Å count from the defect's centre, with z across the layers. A size check is what a cell of twice the area, relaxed again, would add to a line's initial-state part, going by the potential at that atom in our DFT code's HSE06. The values don't include it.", "mean_lines_of_the_clean_stack": [{"line": "Si 2p", "layer": "Si", "inner_atoms": 72, "of_which_a_hole_counts_in_the_mean": 1, "shift_eV": "the zero", "Si 2p binding energy from the valence edge of Si, eV": {"HSE06": 99.18, "r²SCAN": 99.31, "PBEsol": 99.63}, "standard_deviation_of_their_initial_state_shifts_in_PBEsol_eV": 0.08, "slope_of_the_layer's_initial_state_shifts_along_z_in_PBEsol_eV_per_nm": -0.03, "part of the line that is screening by the other layers, in the continuum model, eV": 0.02}, {"line": "Si 2p", "layer": "amorphous SiO₂", "inner_atoms": 17, "of_which_a_hole_counts_in_the_mean": 3, "shift_eV": {"HSE06": 4.2, "r²SCAN": 4.31, "PBEsol": 3.92}, "Si 2p binding energy from the valence edge of Si, eV": {"HSE06": 103.37, "r²SCAN": 103.62, "PBEsol": 103.55}, "standard_deviation_of_their_initial_state_shifts_in_PBEsol_eV": 0.21, "slope_of_the_layer's_initial_state_shifts_along_z_in_PBEsol_eV_per_nm": 0.63, "part of the line that is screening by the other layers, in the continuum model, eV": -0.21}, {"line": "O 1s", "layer": "amorphous SiO₂", "inner_atoms": 28, "of_which_a_hole_counts_in_the_mean": 3, "shift_eV": "the zero", "O 1s binding energy from the valence edge of Si, eV": {"HSE06": 532.43, "r²SCAN": 532.74, "PBEsol": 532.91}, "standard_deviation_of_their_initial_state_shifts_in_PBEsol_eV": 0.15, "slope_of_the_layer's_initial_state_shifts_along_z_in_PBEsol_eV_per_nm": 0.63, "part of the line that is screening by the other layers, in the continuum model, eV": -0.21}], "the_same_atoms_in_the_clean_stack": [{"atom": "Si131", "place": "1.2 Å into the amorphous SiO₂ from interface 1", "bonds_angstrom": {"O190": 1.602, "O204": 1.613, "O196": 1.622, "O191": 1.623}, "iao_charge": 1.83, "Si 2p shift, eV": {"HSE06": 3.71, "r²SCAN": 3.82, "PBEsol": 3.43}, "parts_of_PBEsol's_shift_eV": {"initial_state": 1.58, "final_state": 1.85}}, {"atom": "Si134", "place": "3.6 Å into the amorphous SiO₂ from interface 1", "bonds_angstrom": {"O145": 1.601, "O204": 1.612, "O192": 1.618, "O179": 1.622}, "iao_charge": 1.84, "Si 2p shift, eV": {"HSE06": 3.83, "r²SCAN": 3.94, "PBEsol": 3.57}, "parts_of_PBEsol's_shift_eV": {"initial_state": 1.31, "final_state": 2.26}}, {"atom": "O192", "place": "3.0 Å into the amorphous SiO₂ from interface 1", "bonds_angstrom": {"Si134": 1.618, "Si138": 1.622}, "bond_angles_degrees": [131], "iao_charge": -0.92, "O 1s shift, eV": {"HSE06": -0.23, "r²SCAN": -0.23, "PBEsol": -0.23}, "parts_of_PBEsol's_shift_eV": {"initial_state": -0.07, "final_state": -0.16}}], "with_the_defect": [{"charge": "0", "net_spin_moment_mu_B": 0, "Fermi levels at which our DFT code's HSE06 has it lowest of the charges that stayed at the defect, in eV over the valence edge of Si where that layer comes nearest, in a gap of 0.95 eV": [0.0, 0.95], "place": "2.7 Å into the amorphous SiO₂ from interface 1", "new_bonds_angstrom": {"Si131–Si134": 2.39}, "atoms_with_a_hole": [{"atom": "Si131", "which": "1.5 Å from the defect's centre", "place": "1.3 Å into the amorphous SiO₂ from interface 1", "bonds_angstrom": {"O190": 1.623, "O196": 1.631, "O191": 1.642, "Si134": 2.389}, "iao_charge": 1.38, "Si 2p shift, eV": {"HSE06": 3.09, "r²SCAN": 3.15, "PBEsol": 2.84}, "parts_of_PBEsol's_shift_eV": {"initial_state": 1.4, "final_state": 1.44}, "change_eV": {"HSE06": -0.62, "r²SCAN": -0.67, "PBEsol": -0.58}, "parts_of_PBEsol's_change_eV": {"initial_state": -0.17, "final_state": -0.41}, "size_check_eV": 0.0}, {"atom": "Si134", "which": "1.2 Å from the defect's centre", "place": "3.3 Å into the amorphous SiO₂ from interface 1", "bonds_angstrom": {"O145": 1.612, "O192": 1.636, "O179": 1.638, "Si131": 2.389}, "iao_charge": 1.4, "Si 2p shift, eV": {"HSE06": 3.14, "r²SCAN": 3.2, "PBEsol": 2.91}, "parts_of_PBEsol's_shift_eV": {"initial_state": 1.19, "final_state": 1.72}, "change_eV": {"HSE06": -0.69, "r²SCAN": -0.75, "PBEsol": -0.66}, "parts_of_PBEsol's_change_eV": {"initial_state": -0.12, "final_state": -0.54}, "size_check_eV": 0.01}, {"atom": "O192", "which": "2.5 Å from the defect's centre", "place": "2.9 Å into the amorphous SiO₂ from interface 1", "bonds_angstrom": {"Si138": 1.623, "Si134": 1.636}, "bond_angles_degrees": [131], "iao_charge": -0.92, "O 1s shift, eV": {"HSE06": -0.53, "r²SCAN": -0.53, "PBEsol": -0.53}, "parts_of_PBEsol's_shift_eV": {"initial_state": -0.12, "final_state": -0.41}, "change_eV": {"HSE06": -0.3, "r²SCAN": -0.3, "PBEsol": -0.3}, "parts_of_PBEsol's_change_eV": {"initial_state": -0.05, "final_state": -0.25}, "size_check_eV": 0.0}], "near_atoms_angstrom": {"Si134": [-0.25, 1.02, 0.62], "Si131": [-0.43, -0.3, -1.36], "O145": [0.49, 0.64, 2.0], "O190": [0.93, -0.8, -2.1], "O179": [-1.82, 1.3, 0.98], "O192": [0.42, 2.45, 0.17], "O191": [-1.45, -1.59, -1.36], "O196": [-1.07, 0.91, -2.26], "O183": [2.71, -1.03, 1.07], "Si121": [0.46, -0.05, 3.45], "Si126": [2.08, -2.14, 2.07], "O166": [1.2, -3.23, 1.27], "O201": [-3.32, -1.7, 0.33], "O147": [1.24, -1.45, 3.26], "Si125": [-3.02, -2.03, -1.24], "Si138": [-0.25, 3.85, -0.28], "Si122": [-2.49, 2.75, 1.22]}, "PBEsol's initial-state changes of the near atoms' lines, with no hole, eV": {"Si134 2p": -0.12, "Si131 2p": -0.17, "O145 1s": 0.07, "O190 1s": 0.1, "O179 1s": 0.03, "O192 1s": -0.05, "O191 1s": 0.01, "O196 1s": -0.06, "O183 1s": 0.08, "Si121 2p": 0.12, "Si126 2p": 0.05, "O166 1s": 0.05, "O201 1s": -0.05, "O147 1s": 0.01, "Si125 2p": 0.03, "Si138 2p": 0.0, "Si122 2p": 0.03}}], "agreement_of_the_functionals_on_the_changes": {"margin": 0.1, "all methods": {"on_each_atom's_sign": {"agree": 3, "disagree": 0}, "on_each_pair's_order": {"agree": 2, "disagree": 0, "too_close_to_tell": 1}}, "r²SCAN against HSE06": {"on_each_atom's_sign": {"agree": 3, "disagree": 0}, "on_each_pair's_order": {"agree": 2, "disagree": 0, "too_close_to_tell": 1}, "mean_difference": -0.0367, "mean_absolute_difference_as_percent_of_the_mean_size": 6.8, "mean_absolute_difference_in_changes_between_atoms_as_percent_of_their_mean_size": 15.4}, "PBEsol against HSE06": {"on_each_atom's_sign": {"agree": 3, "disagree": 0}, "on_each_pair's_order": {"agree": 2, "disagree": 0, "too_close_to_tell": 1}, "mean_difference": 0.0233, "mean_absolute_difference_as_percent_of_the_mean_size": 4.3, "mean_absolute_difference_in_changes_between_atoms_as_percent_of_their_mean_size": 10.3}}, "median minutes for one hole on 32 CPUs, with each functional starting from the last one's orbitals": {"PBEsol": 2.2, "r²SCAN": 3.0, "HSE06": 10.9}, "run_times": ["single points of the ground state in VASP, in PBEsol, then r²SCAN, then HSE06, 2 runs (207 to 208 atoms): 1,296 to 1,386 s each on 32 vCPUs (AMD EPYC).", "single points with a core hole in VASP, in PBEsol, then r²SCAN, then HSE06, 13 runs (207 to 208 atoms): 728 to 1,157 s each on 32 vCPUs (AMD EPYC, Intel Xeon)."]}